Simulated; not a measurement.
{"formula": "W2Se3S", "space_group": "P-6m2", "property": "band gap under pressure", "method": {"name": "r²SCAN+rVV10, from cells of slightly less and more volume with the shape and atoms relaxed, at 0 K", "program": "dft", "known_error": "In our tests of r²SCAN on nine mostly stiff crystals without moments, the gap's dE/d ln V was on average 1.0 eV from the measured one and its dE/dP 7 meV per GPa, though a soft crystal's error per GPa can be many times that."}, "notes": ["Its molecules, chains or layers are only weakly bound to one another, so the modulus, and any slope per GPa, is rough.", "The slopes leave out spin–orbit coupling, which can change them."], "caution": "Some of these results are doubtful; see the notes after them.", "structure": {"cell": {"a": 3.265, "c": 25.983}, "sites": [["W", "1a", 0, 0, 0], ["W", "1b", 0, 0, 0.5], ["W", "2h", "1/3", "2/3", 0.2543], ["Se", "2g", 0, 0, 0.1897], ["Se", "2g", 0, 0, 0.3188], ["Se", "2h", "1/3", "2/3", 0.0646], ["S", "2h", "1/3", "2/3", 0.441]], "relaxed_in": "r²SCAN+rVV10", "starting_structure": "a calculated one from the Alexandria database"}, "values": {"gap_slope_with_pressure_meV_per_GPa": -14.9, "gap_slope_with_log_volume_eV": 0.59, "least_direct_gap_slope_with_log_volume_eV": -1.17, "hydrostatic_bulk_modulus_GPa": 39.8}, "ground_state": {"method": "r²SCAN+rVV10", "program": "dft", "energy_above_hull_meV_per_atom": 10, "band_gap_eV": 0.61, "band_gap_with_spin_orbit_eV": 0.54, "magnetic_order": "none"}, "notes_on_the_results": {"notes": ["With 2% less and more volume (steps of 0.02 in ln V), and the shape and atoms relaxed, the pressure changes by +0.91 and −0.68 GPa, which is a bulk modulus of 39.8 GPa. Each 1% of volume changes a by 0.12% and c by 0.76%.", "The r²SCAN+rVV10 gap changes by −16 meV when squeezed and by +8 meV when stretched, so dE/d ln V is 0.59 eV and dE/dP is −14.9 meV per GPa. The two sides differ, so that slope is rough.", "The least direct gap changes by +22 meV when squeezed and by −24 meV when stretched, so its dE/d ln V is −1.17 eV and its dE/dP is 29.3 meV per GPa.", "A slope of under 1 eV in the volume is within the method's error, so even its sign is unsure.", "The remaining notes are on the crystal's structure and ground state.", "At its size, the gap in r²SCAN+rVV10 is typically 20 to 40% too narrow, by our tests, and can be under half the real one."]}, "run_times": {"this_property": ["r²SCAN+rVV10 relaxation in a fixed cell, 7 runs (12 atoms, 288 k-points): from 13 s (1 step) to 37 s (4 steps) on 16 vCPUs (AMD EPYC), summing to 2.6 min.", "r²SCAN+rVV10 single point with band energies, 2 runs (12 atoms, 200 k-points, bands at 31 k-points): 25 to 26 s each on 4 vCPUs (AMD EPYC).", "r²SCAN+rVV10 single point with band energies (12 atoms, 200 k-points, bands at 31 k-points): 8 s on 16 vCPUs (AMD EPYC).", "Together these used 48 vCPU-minutes."]}}